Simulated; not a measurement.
{"formula": "CdGa2Se4", "space_group": "I-4", "property": "dielectric response", "method": {"name": "r²SCAN perturbation theory for the field, and r²SCAN+rVV10 finite displacements for the vibrations, at 0 K", "program": "dft", "known_error": "In our tests against measurements, in r²SCAN, electronic permittivities of main-group and closed-shell compounds were typically 4% too high (65 crystals), and static ones under 20 were 4% off (85, mostly measured at room temperature)."}, "notes": ["The indices and the reflectance, at normal incidence, hold well below the gap and above the vibrations, and the polarisability is by Clausius and Mossotti's relation. A single permittivity is a mean over directions, and the single index and the reflectance follow from the mean electronic permittivity. The principal indices are listed lowest first, and the birefringence is their spread.", "Tensors have x along a and y in the plane of a and b, and a Born tensor is that of the atom at its site's listed position, with a row for each direction of the field. An element's sites are numbered in the structure's order.", "The listed frequencies are harmonic, at Γ and transverse, with each degenerate set given once. Stability away from Γ wasn't calculated.", "The static permittivity is for a cell that keeps its shape, so it leaves out any part from a piezoelectric strain.", "The remaining notes are on the crystal's structure and ground state.", "The gap in r²SCAN+rVV10 is typically 20 to 30% too narrow, by our tests."], "caution": "The crystal's structure or ground state is in some doubt; see the notes after the results.", "values": {"static_permittivity": 9.8, "electronic_permittivity": 6.62, "ionic_permittivity": 3.17, "refractive_index": 2.57, "principal_refractive_indices": [2.572, 2.572, 2.578], "birefringence": 0.006, "reflectance_below_the_gap": 0.194, "electronic_polarisability_Å3_per_formula_unit": 27.8, "static_permittivity_tensor": [[9.73, 0, 0], [0, 9.73, 0], [0, 0, 9.94]], "electronic_permittivity_tensor": [[6.61, 0, 0], [0, 6.61, 0], [0, 0, 6.65]], "born_charges_e": [{"site": "Cd", "mean": 2.25, "tensor": [[2.38, 0.31, 0], [-0.31, 2.38, 0], [0, 0, 2.01]]}, {"site": "Ga1", "mean": 2.65, "tensor": [[2.62, -0.63, 0], [0.63, 2.62, 0], [0, 0, 2.72]]}, {"site": "Ga2", "mean": 2.6, "tensor": [[2.48, 0.22, 0], [-0.22, 2.48, 0], [0, 0, 2.84]]}, {"site": "Se", "mean": -1.88, "tensor": [[-1.7, -0.34, -0.3], [-0.39, -2.04, 0.53], [-0.41, 0.52, -1.89]]}], "infrared_active_frequencies_cm-1": [65, 73, 102, 120, 174, 192, 216, 237, 250, 259], "permittivity_that_each_adds": [0.45, 0.01, 0.03, 0.25, 0.5, 0.36, 0.31, 0.81, 0.29, 0.16], "other_optical_frequencies_cm-1": [138, 183, 205], "highest_polar_longitudinal_frequency_cm-1": 274}, "measured": ["The measured highest Raman-active phonon that isn't an LO mode is 257 cm⁻¹, at room temperature, by Raman scattering, on a single crystal (Gomis et al., Journal of Applied Physics, 2012).", "A measured frequency includes anharmonicity, which a harmonic one leaves out, and a mode that the measurement doesn't see can lie higher.", "Measured: electronic permittivity 6.2 (along c).", "Measured: electronic permittivity 6.7 (in the basal plane).", "Measured: static permittivity 8.2 (along c)."], "structure": {"cell": {"a": 5.764, "c": 10.745}, "sites": [["Cd", "2a", 0, 0, 0], ["Ga", "2b", 0, 0, 0.5], ["Ga", "2c", 0, 0.5, 0.25], ["Se", "8g", 0.2399, 0.2251, 0.3611]], "relaxed_in": "r²SCAN+rVV10", "starting_structure": "a measured one from the Crystallography Open Database"}, "ground_state": {"method": "r²SCAN+rVV10", "program": "dft", "energy_above_hull_meV_per_atom": 0, "magnetic_order": "none"}, "notes_on_the_results": {"notes": ["Of the 3.17 that the ions add to the mean permittivity, 0.81 comes from the vibration at 237 cm⁻¹ (kinetic energy 52% Ga and 48% Se), 0.50 from that at 174 cm⁻¹ (59% Se and 36% Cd) and 0.45 from that at 65 cm⁻¹ (49% Se, 39% Cd and 11% Ga). The polar vibrations' mean frequency, weighted by what each adds and taken over inverse squares, is 132 cm⁻¹.", "The lowest optical vibration's kinetic energy is 49% Se, 39% Cd and 11% Ga, and the highest one's 55% Ga and 45% Se.", "The remaining notes are on the crystal's structure and ground state.", "Only estimates put some other structures of this formula higher, so one may still be lower. They rest partly on a stored DFT result in the DFT code's r²SCAN+D4, shifted by a fit to the scale of the DFT code's r²SCAN+rVV10, and partly on a structure that a learned potential relaxed, and DFT didn't."]}, "run_times": {"this_property": ["r²SCAN+rVV10 finite-difference Γ-point phonons with their ground state (7 atoms, 5×5×5 k-mesh): 34 s on 16 vCPUs (AMD EPYC).", "r²SCAN DFPT permittivity and Born charges with their ground state (7 atoms, 5×5×5 k-mesh, further k-points of its own for the field's response): 23 s on 16 vCPUs (AMD EPYC).", "Together these used 15 vCPU-minutes."]}}